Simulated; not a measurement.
{"subject": "Diffusion of N along the (11-21)[1-100] symmetric tilt boundary of Ti (hcp)", "series": ["Solutes and the host's own atoms diffusing along the (11-21)[1-100] symmetric tilt boundary of Ti (hcp), in which the moving element changes", "Diffusion of N along grain boundaries of Ti (hcp), in which the boundary changes", "Diffusion of N along the (11-21)[1-100] symmetric tilt boundary of metals, in which the host changes"], "method": "Plane-wave PAW r²SCAN, at a cutoff of 510 eV, with no spin–orbit coupling, zero-point energy, tunnelling or entropy. The periodic cell has 108 sites and one defect, 9.0 Å from its images. Its size is fixed, as are the atoms at its second boundary, 12.5 Å away. The perfect crystal's cell has 96 sites, and meshes that are about as dense. A learned potential proposed the defect's forms and the hops between them, some of several atoms at once, within about 4.5 Å of the boundary. An optimiser of ours then relaxed on r²SCAN's forces the forms that might be lowest, and the forms and saddles of the lowest routes, aiming at 0.03 eV/Å, on 6 k-points and with a Gaussian smearing of 0.25 eV. Those runs had no spin. Hops in which atoms pass from site to site in a ring round the cell were left out. Each relaxed hop was traced from end to end, in steps that move no atom by more than about 1 Å, so a short one may have no points but its ends and its top. No frequencies were calculated. Each energy is a single point on 33 k-points, with a search for lower electronic states, extrapolated from a smearing of 0.15 eV. There the program solves a few k-points and interpolates to the rest, and the search's trials take a coarser mesh. The other methods are such single points on r²SCAN's deciding structures, on 33 k-points, scaled to their own volume of Ti: PBEsol (480 eV, lengths × 0.9884) and RPBE (480 eV, lengths × 1.0113). Lengths, charges and moments are r²SCAN's. A route is a chain of hops that carries N on without end, at least partly along the named direction, and its migration barrier is its highest point over that defect's lowest form. Each activation energy counts from the lowest state in its own cell, so where the boundary binds the mover it can have a higher one than the crystal and still carry more. An activation energy adds the cost of forming that defect from the lowest state of N in the same cell, with the host's atoms taken from or given to the perfect crystal. N was made to travel only as an interstitial.", "known_errors": "In random cases without a gap, a second search, twice as hard and on another potential, changed the easiest direction's value by 0.03 eV on average (2% of the mean value), and by over 0.1 eV in 4 of 32, and the other direction's by 0.02 eV on average (1% of the mean value), and by over 0.1 eV in 3 of 32. In tests, mostly of metals' grain boundaries, a new search in a cell of about twice the area changed the easiest direction's value by 0.15 eV on average (8% of the mean value), and by over 0.1 eV in 7 of 12, and the other direction's by 0.13 eV on average (6% of the mean value), and by over 0.1 eV in 3 of 11. One ordered boundary or interface at 0 K isn't a real one, which is more disordered and has many routes.", "lab_check": "This sort missed its lab check, of activation energies in metals. Differences between guests in one metal were off by 0.41 eV, or 148% of their measured size. Differences between metals' self-diffusion were off by 0.50 eV, or 54% of their measured size. Most guests' measurements are of the triple product, which includes segregation, and were compared with the route's top over the guest in the perfect crystal. The median of three of our higher-energy boundaries stood for a polycrystal. Each was taken in its easiest direction, though a real polycrystal needs the harder ones too.", "clean_boundary": {"method": "r²SCAN", "crystal": "hcp", "disorientation_deg": 35.11, "energy_J_m2": 0.288, "excess_volume_A": -0.05, "work_of_separation_J_m2": 3.92, "roomiest_hole_radius_A": 2.02, "roomiest_hole_radius_in_the_bulk_A": 2.05, "repeat_in_coincidence_cells": 1, "found_by": "A search of 12,487 trials on interatomic potentials, ranked by the learned PET-MAD, varied the grains' slide, the boundary's number of atoms and its repeat, at the crystal's composition. r²SCAN relaxed the lowest candidates, and this is the lowest of those that ended soundly, or the simplest that ties with it."}, "doubts": ["Some of these results are doubtful; see the notes after them."], "in_the_perfect_crystal": [{"defect": "N on a site", "searched": {"PET-MAD": {"starts": 5, "forms": 1}, "r²SCAN": {"forms": 1}}, "forms": [{"form": "A", "N": {"neighbours_A": {"Ti": [2.01, 2.01, 2.02, 2.02, 2.04]}, "next_atom_beyond_those_A": 3.57, "Voronoi_volume_A3": 12.1, "from_the_nearest_Ti_site_A": 1.99}, "over_the_lowest_form_eV": {"r²SCAN": 0.0}}], "lowest_form_over_the_lowest_state_of_N_here_eV": {"r²SCAN": 2.9, "PBEsol": 2.77, "RPBE": 2.54}}, {"defect": "N as an interstitial", "searched": {"PET-MAD": {"starts": 23, "forms": 4, "paths": 56}, "r²SCAN": {"forms": 2, "paths": 1}}, "forms": [{"form": "A", "N": {"neighbours_A": {"Ti": [2.05, 2.06, 2.06, 2.06, 2.06, 2.06]}, "next_atom_beyond_those_A": 3.62, "Voronoi_volume_A3": 8.7}, "over_the_lowest_form_eV": {"r²SCAN": 0.0}}, {"form": "B", "N": {"neighbours_A": {"Ti": [1.95, 1.95, 2.06, 2.11, 2.11, 2.28]}, "next_atom_beyond_those_A": 3.54, "Voronoi_volume_A3": 9.0}, "over_the_lowest_form_eV": {"r²SCAN": 1.81}}], "lowest_form_over_the_lowest_state_of_N_here_eV": {"r²SCAN": 0.0, "PBEsol": 0.0, "RPBE": 0.0}, "main_hops": [{"hop": 1, "between_forms": ["B", "A"], "atoms_that_move_A": [["N", 1.67]], "N_at_the_top": {"neighbours_A": {"Ti": [1.92, 1.92, 2.05, 2.24, 2.41]}, "next_atom_beyond_those_A": 2.84, "Voronoi_volume_A3": 10.3}, "top_over_its_two_ends_eV": {"r²SCAN": [0.69, 2.5]}, "top_over_the_lowest_form_eV": {"r²SCAN": 2.5}}], "lowest_route_in_any_direction": {"hops_in_a_repeat": 4, "repeat_A": 4.64, "highest_hop": 1, "migration_barrier_eV": {"r²SCAN": 2.5, "PBEsol": 2.39, "RPBE": 2.3}}}], "at_the_boundary": [{"defect": "N on a site", "searched": {"PET-OMAD": {"starts": 23, "forms": 7}, "r²SCAN": {"forms": 1}}, "forms": [{"form": "A", "N": {"height_A": 0.69, "neighbours_A": {"Ti": [2.05, 2.06, 2.07, 2.07, 2.09, 2.09]}, "next_atom_beyond_those_A": 3.66, "Voronoi_volume_A3": 9.0, "from_the_nearest_Ti_site_A": 1.26, "moment_muB": 0.01}, "host_atoms_well_off_their_sites": 3, "over_the_lowest_form_eV": {"r²SCAN": 0.0}}], "lowest_form_over_the_lowest_state_of_N_here_eV": {"r²SCAN": 2.04, "PBEsol": 1.99, "RPBE": 2.1}}, {"defect": "N as an interstitial", "searched": {"PET-OMAD": {"starts": 79, "forms": 20, "paths": 1493}, "r²SCAN": {"forms": 22, "paths": 28, "further_tops_looked_at": 91}}, "forms": [{"form": "A", "N": {"height_A": 2.06, "neighbours_A": {"Ti": [2.03, 2.04, 2.04, 2.05, 2.08, 2.09]}, "next_atom_beyond_those_A": 3.54, "Voronoi_volume_A3": 8.7}, "over_the_lowest_form_eV": {"r²SCAN": 0.0}}, {"form": "B", "N": {"height_A": 0.7, "neighbours_A": {"Ti": [2.04, 2.04, 2.05, 2.05, 2.08, 2.09]}, "next_atom_beyond_those_A": 3.42, "Voronoi_volume_A3": 8.8, "moment_muB": 0.0}, "over_the_lowest_form_eV": {"r²SCAN": 0.27}}, {"form": "C", "N": {"height_A": 0.01, "neighbours_A": {"Ti": [2.03, 2.03, 2.06, 2.06, 2.09, 2.1]}, "next_atom_beyond_those_A": 3.42, "Voronoi_volume_A3": 8.8}, "over_the_lowest_form_eV": {"r²SCAN": 0.44}}], "lowest_form_over_the_lowest_state_of_N_here_eV": {"r²SCAN": 0.0, "PBEsol": 0.0, "RPBE": 0.0}, "main_hops": [{"hop": 1, "between_forms": ["C", "B"], "atoms_that_move_A": [["N", 1.5]], "N_at_the_top": {"height_A": 0.4, "neighbours_A": {"Ti": [2.05, 2.06, 2.08, 2.11, 2.47, 2.56, 2.63, 2.64]}, "next_atom_beyond_those_A": 3.69, "Voronoi_volume_A3": 9.9, "moment_muB": 0.0}, "top_over_its_two_ends_eV": {"r²SCAN": [0.81, 0.97]}, "top_over_the_lowest_form_eV": {"r²SCAN": 1.24}}, {"hop": 2, "between_forms": ["C", "B"], "atoms_that_move_A": [["N", 3.61]], "N_at_the_top": {"height_A": 0.77, "neighbours_A": {"Ti": [1.95, 1.96, 2.12, 2.2, 2.3, 2.42]}, "next_atom_beyond_those_A": 2.81, "Voronoi_volume_A3": 10.0, "moment_muB": 0.0}, "top_over_its_two_ends_eV": {"r²SCAN": [1.5, 1.66]}, "top_over_the_lowest_form_eV": {"r²SCAN": 1.93}}], "lowest_route_along_[1-100]": {"highest_hop": 2, "migration_barrier_eV": {"r²SCAN": 1.93, "PBEsol": 1.92, "RPBE": 2.02}}, "lowest_route_along_[11-2-6]": {"highest_hop": 2, "migration_barrier_eV": {"r²SCAN": 1.93, "PBEsol": 1.92, "RPBE": 2.02}}}], "result": {"in the perfect crystal": {"carried_in_r²SCAN_by": "N as an interstitial", "activation_energy_eV": {"r²SCAN": 2.5, "PBEsol": 2.39, "RPBE": 2.3}}, "along [1-100]": {"carried_in_r²SCAN_by": "N as an interstitial", "activation_energy_eV": {"r²SCAN": 1.93, "PBEsol": 1.92, "RPBE": 2.02}}, "along [11-2-6]": {"carried_in_r²SCAN_by": "N as an interstitial", "activation_energy_eV": {"r²SCAN": 1.93, "PBEsol": 1.92, "RPBE": 2.02}}, "segregation_energy_eV_negative_if_bound": {"r²SCAN": 0.06, "PBEsol": -0.04, "RPBE": -0.1}, "easiest_top_over_the_lowest_state_in_the_perfect_crystal_eV": {"r²SCAN": 1.99, "PBEsol": 1.88, "RPBE": 1.91}, "easiest_direction_less_the_perfect_crystal_eV": {"r²SCAN": -0.57, "PBEsol": -0.46, "RPBE": -0.28}, "agreement": "The methods agree on the sign. In r²SCAN, PBEsol and RPBE the activation energy is lower along the boundary. They span 0.29 eV, or 51% of the largest.", "with_the_segregation_energy_counted": {"about": "That difference plus the segregation energy is the change in the activation energy of the flux of N, while it's dilute and in equilibrium with the perfect crystal. A strongly bound one soon fills its sites, and then gains less.", "easiest_direction_less_the_perfect_crystal_eV": {"r²SCAN": -0.51, "PBEsol": -0.51, "RPBE": -0.39}, "agreement": "The methods agree on the sign. In r²SCAN, PBEsol and RPBE that flux has a lower activation energy along the boundary. They span 0.12 eV, or 24% of the largest."}, "log10_rates": {"about": "The common logarithm of (kT/h) exp(−E/kT), per second, with that activation energy as E. The prefactor is assumed, and entropies and correlation are left out, so it may be off by a few powers of ten.", "at_100_C": {"easiest direction": {"r²SCAN": -13.2, "PBEsol": -13.0, "RPBE": -14.4, "spread": 1.4}, "perfect crystal": {"r²SCAN": -20.9, "PBEsol": -19.4, "RPBE": -18.2, "spread": 2.7}}, "at_400_C": {"easiest direction": {"r²SCAN": -1.3, "PBEsol": -1.2, "RPBE": -2.0, "spread": 0.8}, "perfect crystal": {"r²SCAN": -5.6, "PBEsol": -4.7, "RPBE": -4.1, "spread": 1.5}}}}, "structures": {"of": "N as an interstitial, at the boundary, relaxed in r²SCAN", "cell_A": [[7.6272, 4.865, 0.0], [-7.6272, 4.865, 0.0], [0.0, 0.0, 25.0954]], "boundary_at_z_A": 12.55, "symbols": "Ti Ti Ti Ti Ti Ti Ti Ti Ti Ti Ti Ti Ti Ti Ti Ti Ti Ti Ti Ti Ti Ti Ti Ti Ti Ti Ti Ti Ti Ti Ti Ti Ti Ti Ti Ti Ti Ti Ti Ti Ti Ti Ti Ti Ti Ti Ti Ti Ti Ti Ti Ti Ti Ti Ti Ti Ti Ti Ti Ti Ti Ti Ti Ti Ti Ti Ti Ti Ti Ti Ti Ti Ti Ti Ti Ti Ti Ti Ti Ti Ti Ti Ti Ti Ti Ti Ti Ti Ti Ti Ti Ti Ti Ti Ti Ti Ti Ti Ti Ti Ti Ti Ti Ti Ti Ti Ti Ti N", "lowest_form_A": [[-0.02, 5.19, 0.19], [1.24, 7.77, 0.94], [2.88, 5.69, 1.79], [1.61, 8.12, 23.3], [2.52, 5.34, 24.16], [3.79, 7.63, 24.91], [2.52, 0.33, 0.19], [3.79, 2.9, 0.94], [5.42, 0.82, 1.79], [4.15, 3.25, 23.3], [5.06, 0.47, 24.16], [6.34, 2.76, 24.91], [5.07, 5.19, 0.19], [6.33, 7.77, 0.94], [7.97, 5.69, 1.79], [6.7, 8.12, 23.3], [7.6, 5.34, 24.16], [8.88, 7.63, 24.91], [3.51, 8.57, 2.43], [0.16, 6.39, 3.15], [1.12, 8.96, 3.91], [2.74, 6.72, 4.47], [3.64, 9.35, 5.19], [0.25, 7.15, 5.93], [-1.52, 5.01, 6.61], [2.73, 7.66, 7.32], [1.09, 5.42, 8.06], [0.18, 8.07, 8.66], [-1.45, 5.81, 9.39], [2.83, 8.44, 10.11], [0.98, 6.38, 10.76], [0.04, 9.1, 11.61], [-1.26, 6.83, 12.31], [2.57, 9.28, 12.76], [1.33, 6.72, 13.51], [-0.31, 8.81, 14.34], [-1.0, 5.98, 14.99], [2.38, 8.18, 15.71], [1.44, 5.58, 16.41], [-0.18, 7.82, 17.04], [-1.08, 5.2, 17.76], [2.29, 7.41, 18.48], [4.07, 9.54, 19.16], [-0.18, 6.89, 19.91], [1.46, 9.13, 20.62], [2.39, 6.5, 21.19], [3.98, 8.8, 21.94], [-0.3, 6.13, 22.66], [6.05, 3.71, 2.43], [2.71, 1.52, 3.15], [3.67, 4.09, 3.9], [5.28, 1.86, 4.47], [6.19, 4.48, 5.19], [2.8, 2.28, 5.93], [1.04, 0.14, 6.63], [5.28, 2.81, 7.33], [3.63, 0.54, 8.04], [2.72, 3.22, 8.71], [1.12, 0.92, 9.51], [5.37, 3.62, 10.09], [3.6, 1.48, 10.79], [2.61, 4.25, 11.51], [1.26, 1.94, 12.31], [5.09, 4.4, 12.79], [3.86, 1.83, 13.55], [2.24, 3.93, 14.3], [1.55, 1.1, 14.99], [4.91, 3.31, 15.72], [3.98, 0.72, 16.45], [2.36, 2.96, 17.02], [1.45, 0.34, 17.76], [4.83, 2.54, 18.48], [6.61, 4.68, 19.16], [2.37, 2.02, 19.9], [4.0, 4.26, 20.62], [4.93, 1.64, 21.2], [6.52, 3.94, 21.94], [2.24, 1.26, 22.66], [8.59, 8.57, 2.43], [5.25, 6.38, 3.16], [6.21, 8.96, 3.9], [7.82, 6.72, 4.48], [8.73, 9.36, 5.18], [5.33, 7.14, 5.94], [3.58, 5.0, 6.61], [7.82, 7.69, 7.31], [6.19, 5.43, 8.05], [5.27, 8.07, 8.67], [3.68, 5.8, 9.37], [7.85, 8.5, 10.11], [6.07, 6.34, 10.78], [5.18, 9.1, 11.59], [3.84, 6.84, 12.32], [7.65, 9.31, 12.81], [6.37, 6.72, 13.52], [4.78, 8.8, 14.34], [4.08, 5.98, 14.99], [7.46, 8.17, 15.7], [6.52, 5.58, 16.44], [4.9, 7.82, 17.03], [4.0, 5.2, 17.76], [7.38, 7.41, 18.48], [9.15, 9.54, 19.16], [4.91, 6.88, 19.9], [6.54, 9.13, 20.62], [7.48, 6.5, 21.2], [9.06, 8.8, 21.94], [4.78, 6.13, 22.66], [1.92, 2.57, 10.48]], "top_of_the_easiest_route_A": [[-0.02, 5.19, 0.19], [1.24, 7.77, 0.94], [2.88, 5.69, 1.79], [1.61, 8.12, 23.3], [2.52, 5.34, 24.16], [3.79, 7.63, 24.91], [2.52, 0.33, 0.19], [3.79, 2.9, 0.94], [5.42, 0.82, 1.79], [4.15, 3.25, 23.3], [5.06, 0.47, 24.16], [6.34, 2.76, 24.91], [5.07, 5.19, 0.19], [6.33, 7.77, 0.94], [7.97, 5.69, 1.79], [6.7, 8.12, 23.3], [7.6, 5.34, 24.16], [8.88, 7.63, 24.91], [3.53, 8.52, 2.42], [0.17, 6.33, 3.14], [1.15, 8.86, 3.9], [2.76, 6.63, 4.48], [3.69, 9.25, 5.12], [0.21, 6.96, 5.95], [-1.54, 4.81, 6.6], [2.82, 7.53, 7.21], [1.19, 5.31, 8.1], [0.14, 7.9, 8.84], [-1.36, 5.61, 9.26], [2.71, 8.0, 9.92], [0.91, 5.89, 10.74], [0.73, 9.22, 11.48], [-1.05, 7.02, 12.29], [2.76, 9.59, 13.46], [1.51, 7.15, 13.22], [0.16, 9.39, 14.2], [-0.64, 6.67, 14.98], [2.22, 8.29, 15.78], [1.48, 5.68, 16.44], [-0.07, 7.97, 17.24], [-1.07, 5.41, 17.67], [2.39, 7.62, 18.47], [4.12, 9.76, 19.17], [-0.22, 6.97, 19.92], [1.45, 9.2, 20.61], [2.4, 6.58, 21.23], [3.98, 8.86, 21.92], [-0.32, 6.18, 22.66], [6.07, 3.65, 2.42], [2.72, 1.46, 3.14], [3.69, 4.0, 3.9], [5.29, 1.77, 4.5], [6.23, 4.38, 5.13], [2.75, 2.09, 5.98], [0.99, -0.09, 6.59], [5.33, 2.69, 7.29], [3.73, 0.42, 8.1], [2.75, 3.02, 8.85], [1.19, 0.78, 9.17], [5.25, 3.25, 10.1], [3.32, 0.92, 10.87], [3.08, 4.25, 11.48], [1.44, 2.15, 12.36], [5.26, 4.64, 13.16], [4.0, 2.23, 13.33], [2.71, 4.57, 14.18], [1.81, 1.86, 15.05], [4.82, 3.49, 15.73], [4.02, 0.85, 16.41], [2.49, 3.13, 17.23], [1.48, 0.55, 17.68], [4.93, 2.77, 18.46], [6.67, 4.9, 19.17], [2.32, 2.11, 19.92], [4.0, 4.34, 20.61], [4.94, 1.72, 21.23], [6.52, 4.0, 21.92], [2.23, 1.32, 22.66], [8.62, 8.52, 2.42], [5.26, 6.32, 3.13], [6.24, 8.87, 3.9], [7.85, 6.63, 4.49], [8.78, 9.25, 5.14], [5.32, 6.97, 5.94], [3.54, 4.78, 6.58], [7.88, 7.57, 7.26], [6.27, 5.29, 8.06], [5.3, 7.88, 8.78], [3.8, 5.56, 9.21], [7.78, 8.12, 10.1], [6.07, 5.92, 10.78], [5.56, 9.11, 11.5], [3.98, 6.9, 12.3], [7.78, 9.53, 13.15], [6.52, 7.09, 13.34], [5.32, 9.41, 14.26], [4.38, 6.64, 15.0], [7.36, 8.36, 15.74], [6.56, 5.69, 16.43], [5.01, 7.99, 17.21], [4.03, 5.42, 17.66], [7.48, 7.62, 18.45], [9.21, 9.76, 19.17], [4.87, 6.98, 19.92], [6.54, 9.2, 20.61], [7.48, 6.58, 21.23], [9.06, 8.86, 21.92], [4.77, 6.18, 22.66], [2.82, -1.14, 11.78]]}, "notes_on_the_results": {"doubts": ["For N on a site, at the boundary: in its lowest form the two sides have sheared by 0.4 Å, which one defect couldn't do to a wide boundary, so its energy depends on the cell's coverage.", "For N on a site, at the boundary: the final single point at its lowest form is magnetic, which lowers it by 0.10 eV in r²SCAN, and it wasn't relaxed in that state.", "For N as an interstitial, at the boundary: at its highest point in either direction the two sides have sheared by 0.5 Å, which one defect couldn't do to a wide boundary, so that barrier may depend on the cell's width."]}, "run_times": ["search for forms and paths on the learned potential PET-OMAD, 35 runs (108 to 109 atoms): 2 to 2,202 s each on 8 vCPUs (AMD EPYC, Intel Xeon).", "search for forms and paths on the learned potential PET-OMAD, 2 runs (109 atoms): 732 to 2,366 s each on 16 vCPUs (AMD EPYC).", "force constants on the learned potential PET-OMAD, from which DFT's optimiser starts, 28 runs (108 to 109 atoms): 19 to 64 s each on 8 vCPUs (AMD EPYC, Intel Xeon).", "r²SCAN relaxations of forms, paths and saddles in the DFT code, 37 runs (108 to 109 atoms): 19 to 299 s each on one H100.", "r²SCAN single point, with a search for lower electronic states, in the DFT code, 16 runs (108 to 109 atoms): 42 to 159 s each on one H100.", "PBEsol stresses of the perfect crystal, for its lattice, in the DFT code (2 atoms): 13 s on 16 vCPUs (AMD EPYC).", "PBEsol single point, with a search for lower electronic states, in the DFT code, 13 runs (108 to 109 atoms): 21 to 27 s each on one H100.", "RPBE stresses of the perfect crystal, for its lattice, in the DFT code (2 atoms): 15 s on 16 vCPUs (AMD EPYC).", "RPBE single point, with a search for lower electronic states, in the DFT code, 13 runs (108 to 109 atoms): 23 to 32 s each on one H100.", "search for forms and paths on the learned potential PET-MAD, 6 runs (96 to 97 atoms): 2 to 608 s each on 8 vCPUs (AMD EPYC, Intel Xeon).", "r²SCAN relaxations of forms, paths and saddles in the DFT code, 4 runs (96 to 97 atoms): 280 to 584 s each on 8 vCPUs (AMD EPYC 9755, Intel Xeon).", "r²SCAN single point, with a search for lower electronic states, in the DFT code, 5 runs (96 to 97 atoms): 1,083 to 2,799 s each on 8 vCPUs (AMD EPYC, AMD EPYC 9755).", "PBEsol single point, with a search for lower electronic states, in the DFT code, 4 runs (96 to 97 atoms): 453 to 632 s each on 8 vCPUs (AMD EPYC, AMD EPYC 9755).", "RPBE single point, with a search for lower electronic states, in the DFT code, 4 runs (96 to 97 atoms): 536 to 860 s each on 8 vCPUs (AMD EPYC, AMD EPYC 9755, Intel Xeon 6975P-C)."]}